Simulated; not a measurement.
{"formula": "K2(NH3)H2", "space_group": "Cm", "property": "effective masses", "method": {"name": "r²SCAN+rVV10 without spin–orbit coupling or phonons, as the bare bands' conductivity masses, averaged over each edge's carriers at 300 K", "program": "The DFT code and BoltzTraP2 26.3.1", "known_error": "In our tests against HSE06 with spin–orbit coupling, r²SCAN's mean masses were 8% off for the electrons of 12 semiconductors and 13% off for the holes of nine, which were mostly too light."}, "notes": ["The layers lie in the bc plane.", "A carrier's mass is the harmonic mean over directions.", "The distance to the next band is the least at one k-point, among the states within 0.1 eV of the edge.", "Coordinates of k are in the reciprocal axes of the conventional cell.", "The remaining notes are on the crystal's structure and ground state.", "The gap in r²SCAN+rVV10 is typically 20 to 30% too narrow, by our tests."], "values": {"electron_mass_mₑ": 1.3, "electron_masses_by_direction_mₑ": {"at 9° from [10−1]": 1.1, "along b": 1.5, "at 20° from the normal to the ab plane": 1.5}, "electron_mass_within_layers_mₑ": 1.4, "electron_density_of_states_mass_mₑ": 2.0, "effective_density_of_conduction_states_at_300_K_per_cm3": 7e+19, "conduction_bottom_at": "zone-boundary point k = (1, 0, 0)", "distance_to_the_next_conduction_band_eV": 1.51, "hole_mass_mₑ": 1.9, "hole_masses_by_direction_mₑ": {"at 16° from the normal to the ab plane": 1.2, "along b": 2.0, "at 16° from a": 4.0}, "hole_mass_within_layers_mₑ": 1.6, "hole_density_of_states_mass_mₑ": 4.2, "effective_density_of_valence_states_at_300_K_per_cm3": 2.2e+20, "valence_top_at": "zone-boundary point k = (1, 0, −0.5)", "distance_to_the_next_valence_band_eV": 0.18}, "structure": {"cell": {"a": 9.609, "b": 4.512, "c": 5.52, "beta": 93.65}, "sites": [["K", "2a", 0, 0, 0], ["K", "2a", 0.3319, 0, 0.4947], ["N", "2a", 0.663, 0, 0.8474], ["H", "2a", 0.3129, 0, 1.0017], ["H", "2a", 0.6367, 0, 0.6662], ["H", "2a", 1.0062, 0, 0.4899], ["H", "4b", 0.2227, 0.3147, 0.8914]], "relaxed_in": "r²SCAN+rVV10", "starting_structure": "a calculated one from the Alexandria database"}, "ground_state": {"method": "r²SCAN+rVV10", "program": "dft", "energy_above_hull_meV_per_atom": 28, "magnetic_order": "none"}, "run_times": {"this_property": ["r²SCAN+rVV10 single point with band energies, 5 runs (8 atoms, 90 k-points): from 4 s (bands at 290 k-points) to 7 s (bands at 260 k-points) on 16 vCPUs (Intel Xeon), summing to 28 s.", "BoltzTraP2, band interpolation and Boltzmann transport (8 atoms, 3 bands, 650 irreducible k-points): 11 s on 4 vCPUs (AMD EPYC).", "Together these used 8.2 vCPU-minutes."]}}